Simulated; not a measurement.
{"formula": "Ag2CdGeSe4", "space_group": "I-42m", "property": "surface energy and band edges", "of": {"face": "(1 0 1)", "terminations": ["half a plane of Cd, with Se at 0.81 Å beneath it as cut", "half a plane of Cd, with Se at 0.80 Å beneath it as cut"]}, "method": {"name": "r²SCAN+rVV10 on a slab", "program": "dft"}, "notes": ["The cut leaves half of one plane on each side, and a face that ends in a whole plane can have very different values.", "The cut breaks 5.1 Ag–Se (2.62 Å) and 5.1 Cd–Se (2.67 Å) bonds per nm², for the two new faces together.", "The slab's two sides differ, so its energy and stress are their means, and any pair of numbers is in the order of the terminations.", "The slab is bare and stoichiometric. A learned potential (PET-OMat) chose its cut and starting positions, from which r²SCAN+rVV10 relaxed it, with its middle held.", "The remaining notes are on the crystal's structure and ground state.", "r²SCAN+rVV10 puts Cu's and Ag's filled d levels too high, so such a compound's gap is typically 0.6 to 1.1 eV too narrow, and can close."], "caution": "Some of these results are doubtful; see the notes after them.", "values": {"mean_surface_energy_J_per_m2": null, "ionisation_energy_eV": null, "electron_affinity_eV": null}, "structure": {"cell": {"a": 5.856, "c": 12.126}, "sites": [["Ag", "4d", 0, 0.5, 0.25], ["Cd", "2a", 0, 0, 0], ["Ge", "2b", 0, 0, 0.5], ["Se", "8i", 0.2286, 0.2286, 0.3812]], "relaxed_in": "r²SCAN+rVV10", "starting_structure": "a calculated one, made by putting other elements into a structure from the Materials Project or the Crystallography Open Database and relaxing it with the learned potential PET-OMat", "slab": {"atoms": 64, "thickness_A": 21.1, "surface_cell": {"a": 7.34, "b": 11.07, "gamma": 104.0}}}, "ground_state": {"method": "r²SCAN+rVV10", "program": "dft", "energy_above_hull_meV_per_atom": 21, "magnetic_order": "none"}, "notes_on_the_results": {"notes": ["More than 3.5 Å below the face, neighbouring atoms move 0.5 Å against each other as the slab relaxes, so it may no longer be a piece of this crystal. So its figures are unreliable, and none is given as a value."], "on_the_method": {"known_error": "None applies, since it gives no value."}}, "run_times": {"this_property": ["The learned potential PET-OMat, first guess at the structure, which DFT may not use (8 atoms): 14 s on 4 vCPUs (AMD EPYC).", "The learned potential PET-OMat, screening and relaxations of candidate slabs, 3 runs (at most 128 atoms): from 89 s (1 face) to 5.5 min (13 faces) on 16 vCPUs (Intel Xeon), summing to 9.0 min.", "r²SCAN+rVV10 relaxation in a fixed cell, 7 runs (cell with vacuum): from 35 s (24 atoms, 16 k-points, 4 steps) to 2.5 min (48 atoms, 6 k-points, 8 steps) on 16 vCPUs (AMD EPYC), summing to 12 min.", "r²SCAN+rVV10 single point, 17 runs: from 19 s (32 atoms, 6 k-points, cell with vacuum) to 8.8 min (96 atoms, 25 k-points, cell with vacuum) on 16 vCPUs (AMD EPYC), summing to 35 min.", "r²SCAN+rVV10 single point, 4 runs: from 32 s (8 atoms, 150 k-points) to 92 s (16 atoms, 105 k-points) on 4 vCPUs (AMD EPYC), summing to 3.6 min.", "r²SCAN+rVV10 single point with band energies, 3 runs (cell with vacuum): from 64 s (32 atoms, 25 k-points, bands at 28 k-points) to 4.3 min (64 atoms, 12 k-points, bands at 17 k-points) on 16 vCPUs (AMD EPYC), summing to 8.1 min.", "r²SCAN+rVV10 single point with band energies, 2 runs (8 atoms, bands at 1 k-point): 17 s (75 k-points) and 21 s (5×5×5 k-mesh) on 4 vCPUs (AMD EPYC).", "HSE06 single point with band energies, 2 runs (8 atoms, 75 k-points): 48 s (bands at 3 k-points) and 49 s (bands at 2 k-points) on 16 vCPUs (AMD EPYC).", "HSE06 single point, 3 runs: from 39 s (8 atoms, 75 k-points) to 26 min (32 atoms, 6 k-points, cell with vacuum) on 16 vCPUs (AMD EPYC), summing to 34 min.", "Together these used 27 vCPU-hours.", "These runs were for 5 cuts of its faces together."]}}